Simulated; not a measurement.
{"formula": "La3Co2ScO9", "space_group": "P-3m1", "property": "effective masses", "method": {"name": "r²SCAN+U without spin–orbit coupling or phonons, as the bare bands' conductivity masses, averaged over each edge's carriers at 300 K", "program": "The DFT code and BoltzTraP2 26.3.1"}, "notes": ["A carrier's mass is the harmonic mean over directions.", "The distance to the next band is the least at one k-point, among the states within 0.1 eV of the edge.", "Coordinates of k are in the reciprocal axes of the conventional cell.", "The remaining notes are on the crystal's structure and ground state.", "In a compound of low-spin Fe, Co or Ni without moments, the gap in r²SCAN+U can be too wide as well as too narrow."], "caution": "Some of these results are doubtful; see the notes after them.", "structure": {"cell": {"a": 5.455, "c": 6.738}, "sites": [["La", "1a", 0, 0, 0], ["La", "2d", "1/3", "2/3", 0.313], ["Co", "2d", "1/3", "2/3", 0.8347], ["Sc", "1b", 0, 0, 0.5], ["O", "3e", 0.5, 0, 0], ["O", "6i", 0.1724, 0.8276, 0.6775]], "relaxed_in": "r²SCAN+U (U = 2.3 eV on Co)", "starting_structure": "a calculated one from the Alexandria database"}, "values": {"electron_mass_mₑ": 1.0, "electron_masses_by_direction_mₑ": {"in the ab plane": 1.1, "along c": 1.0}, "electron_density_of_states_mass_mₑ": 6.3, "effective_density_of_conduction_states_at_300_K_per_cm3": 4e+20, "conduction_bottom_at": "Γ", "distance_to_the_next_conduction_band_eV": 0.0, "hole_mass_mₑ": 4.3, "hole_masses_by_direction_mₑ": {"in the ab plane": 4.1, "along c": 4.8}, "hole_density_of_states_mass_mₑ": 13, "effective_density_of_valence_states_at_300_K_per_cm3": 1.2e+21, "valence_top_at": "near k = (0.28, 0, 0.22)", "distance_to_the_next_valence_band_eV": 0.0}, "ground_state": {"method": "r²SCAN+U", "program": "dft", "energy_above_hull_meV_per_atom": 35, "magnetic_order": "none"}, "notes_on_the_results": {"notes": ["Two bands meet at the conduction bottom, to within 5 meV.", "HSE06 puts the valence top near k = (0.33, 0, 0.33), so the holes' masses may differ from these."], "on_the_method": {"known_error": "We have no test on bands as narrow as its holes', whose masses depend strongly on the functional and the U, and whose real carriers often hop as small polarons."}}, "run_times": {"this_property": ["r²SCAN+U single point with band energies, 2 runs (15 atoms, 288 k-points): 36 s (bands at 1 k-point) and 55 s (bands at 38 k-points) on 4 vCPUs (Intel Xeon).", "r²SCAN+U single point with band energies, 5 runs (15 atoms, 288 k-points): from 6 s (bands at 110 k-points) to 20 s (bands at 320 k-points) on 16 vCPUs (AMD EPYC), summing to 74 s.", "BoltzTraP2, band interpolation and Boltzmann transport (15 atoms, 8 bands, 599 irreducible k-points): 18 s on 4 vCPUs (AMD EPYC).", "Together these used 27 vCPU-minutes."]}}